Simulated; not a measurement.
{"formula": "C22H20N6NiS4", "space_group": "P-1", "property": "band gap", "method": {"name": "HSE06, without phonons or spin–orbit coupling, but for the values that name the coupling", "program": "dft", "known_error": ""}, "notes": ["Coordinates of k are in the reciprocal axes of the conventional cell."], "values": {"band_gap_eV": 2.02, "gap_type": "indirect", "valence_top_at": "zone-boundary point k = (0.5, 0.5, 0.5)", "conduction_bottom_at": "Γ", "least_direct_gap_eV": 2.11, "least_direct_gap_at": "zone-boundary point k = (0, 0, 0.5)", "band_gap_with_spin_orbit_eV": 2.01}, "structure": {"cell": {"a": 8.285, "b": 8.194, "c": 9.874, "alpha": 89.68, "beta": 66.86, "gamma": 75.29}, "sites": [["Ni", "1a", 0, 0, 0], ["C", "2i", 0.0688, 0.6288, 0.6779], ["C", "2i", 0.0549, 0.213, 0.487], ["C", "2i", 0.1773, 0.0802, 0.5113], ["C", "2i", 0.176, 0.1114, 0.2359], ["C", "2i", 0.2488, 0.6387, 0.9587], ["C", "2i", 0.3041, 0.9585, 0.3947], ["C", "2i", 0.3004, 0.9768, 0.255], ["C", "2i", 0.3087, 0.4651, 0.9717], ["C", "2i", 0.3598, 0.7189, 0.8542], ["C", "2i", 0.4383, 0.8129, 0.4172], ["C", "2i", 0.4629, 0.3699, 0.2441], ["N", "2i", 0.0559, 0.2267, 0.3508], ["N", "2i", 0.3171, 0.4441, 0.3265], ["N", "2i", 0.3563, 0.3216, 0.9828], ["H", "2i", -0.0119, 0.5581, 0.7583], ["H", "2i", 0.0459, 0.6892, 0.4267], ["H", "2i", 0.1498, 0.6771, 0.7237], ["H", "2i", 0.1561, 0.5488, 0.5746], ["H", "2i", 0.1728, 0.0718, 0.6222], ["H", "2i", 0.1696, 0.133, 0.1298], ["H", "2i", 0.3966, 0.8877, 0.1599], ["H", "2i", 0.396, 0.6966, 0.4174], ["H", "2i", 0.4492, 0.834, 0.5218], ["H", "2i", 0.4282, 0.2091, 0.6749], ["S", "2i", 0.0287, 0.7499, 0.0745], ["S", "2i", 0.2801, 0.933, 0.8415]], "relaxed_in": "r²SCAN+rVV10", "starting_structure": "a measured one from the Crystallography Open Database"}, "ground_state": {"method": "r²SCAN+rVV10", "program": "dft", "energy_above_hull_meV_per_atom": 255, "band_gap_eV": 1.17, "magnetic_order": "none"}, "notes_on_the_results": {"notes": ["The gap with spin–orbit coupling is HSE06's, less the 0.01 eV that the coupling takes from the gap in r²SCAN on this structure.", "The remaining notes are on the crystal's structure and ground state.", "Its volume ends 7% smaller and its cell's b ends 7% shorter than in the measured structure from which it began. The calculation leaves out thermal and zero-point expansion."]}, "run_times": {"this_property": ["HSE06 single point with band energies (53 atoms, 3×3×3 k-mesh, bands at 7 k-points): 41 s on 32 vCPUs (Intel Xeon).", "r²SCAN single point, 2 runs (53 atoms): 12 s (18 k-points) and 37 s (80 k-points) on 16 vCPUs (Intel Xeon).", "r²SCAN single point with band energies, 3 runs (53 atoms, 18 k-points): from 16 s (bands at 15 k-points) to 43 s (bands at 97 k-points) on 16 vCPUs (Intel Xeon), summing to 91 s.", "r²SCAN+SOC single point with band energies (53 atoms, 18 k-points, with a search for the band edges over many further k-points): 46 s on 16 vCPUs (Intel Xeon).", "Together these used 71 vCPU-minutes.", "Of these, the runs added for a study of the band edges with spin–orbit coupling (methods run: r²SCAN, r²SCAN+SOC) used 50 vCPU-minutes.", "A calculation may also rest on runs that weren't added for it."]}}